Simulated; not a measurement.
{"formula": "Na2AgSrF8", "space_group": "P-1", "property": "refractive index and optical absorption", "method": {"name": "r²SCAN by independent particles, moved to HSE06's gap, without excitons, local fields, phonons or spin–orbit coupling", "program": "dft", "known_error": "We have no test on magnets, and in our tests on 54 other crystals with direct gaps over 1.2 eV, it missed the refractive index measured below the gap by 3% on average."}, "notes": ["The onsets share the error of HSE06's gap. We have no test on such magnets, and in our tests on 44 magnetic insulators of 3d metals HSE06 missed the measured gap by 0.7 eV on average.", "The remaining notes are on the crystal's structure and ground state.", "r²SCAN can choose the wrong magnetic order, or give one to a crystal that really has none."], "caution": "Some of these results are doubtful; see the notes after them.", "structure": {"cell": {"a": 4.127, "b": 5.438, "c": 7.508, "alpha": 89.91, "beta": 88.36, "gamma": 84.26}, "sites": [["Na", "2i", 0.4815, 0.5152, 0.7463], ["Ag", "1a", 0, 0, 0], ["Sr", "1b", 0, 0, 0.5], ["F", "2i", 0.0732, 0.2455, 0.2166], ["F", "2i", 0.1125, 0.2019, 0.7965], ["F", "2i", 0.3932, 0.7781, 0], ["F", "2i", 0.4853, 0.2537, 0.5093]], "relaxed_in": "r²SCAN", "starting_structure": "a calculated one from the Alexandria database"}, "values": {"refractive_index_at_long_wavelengths": 1.87, "electronic_permittivity": 3.51, "refractive_index_at_589_nm": 2.4, "refractive_index_at_589_nm_by_polarisation": {"at 37° from a": 1.97, "at 30° from b": 2.25, "nearly perpendicular to the ab plane": 2.9}, "birefringence_at_long_wavelengths": 0.309, "birefringence_at_589_nm": 0.928, "abbe_number": null, "onset_of_direct_absorption_at_1_per_μm_eV": 2.06, "onset_above_band_gap_eV": 0.55, "onset_of_direct_absorption_at_10_per_μm_eV": 2.33, "direct_absorption_at_589_nm_per_μm": 2.1, "efficiency_of_an_ideal_solar_cell_0.5_μm_thick_by_direct_absorption_percent": 19.9}, "ground_state": {"method": "r²SCAN", "program": "dft", "energy_above_hull_meV_per_atom": 53, "magnetic_order": "antiferromagnetic", "kind_of_order_is_decided_in_this_method": false}, "notes_on_the_results": {"notes": ["Every transition is moved up by 1.08 eV, which makes the least direct gap 1.51 eV, as in HSE06. That is also its band gap.", "The transition across r²SCAN's least direct gap is forbidden or nearly so: its Kane energy 2|p|²/m is under 0.01 eV. No transition at that point up to 3.0 eV higher has a mean Kane energy of 1 eV.", "Direct absorption that is under 1 per μm, but can still matter in a thick piece, begins at the least direct gap of 1.51 eV.", "The polarisations' onsets lie close together: their spread, from where one reaches 1 per μm to where all do, is 0.07 eV.", "Up to 9 eV, the mean ε₂, smoothed by 0.1 eV, has peaks of 5.0 at 2.5 eV, 3.7 at 3.5 eV, 1.3 at 4.6 eV and 5.2 at 5.7 eV.", "Light of 589 nm lies above the direct gap, so the index there is the real part of a complex one, which we haven't tested and which can change fast with the wavelength. The mean index doesn't rise from 656 nm to 486, where it is 2.16 and 1.87, so it has no Abbe number.", "Sunlight (AM1.5G) offers 28.7 mA/cm² above the band gap of 1.51 eV, of which a film 500 nm thick on a mirror, with no reflection at its front, absorbs 18.1. With only the radiative loss of a perfect absorber with that gap, a film's efficiency would be 19.9%. That is as uncertain as the absorption near the edge.", "The shift exceeds the gap that it corrects, so the strength of the absorption near the edge is uncertain. Where that absorption is strong, the index is uncertain too, even at long wavelengths. In a magnet one shift for all transitions is crude, and those within an ion's own shell, which colour many such crystals, are missing.", "The remaining notes are on the crystal's structure and ground state.", "The magnetic order is undecided, since the lowest states are too close to rank with confidence.", "Without a U, the gap in r²SCAN of a compound with moments on an open d shell can be several times too narrow."]}, "run_times": {"this_property": ["HSE06 single point with band energies (24 atoms, 24 k-points, bands at 5 k-points, spin-polarised): 33 s on 16 vCPUs (AMD EPYC).", "r²SCAN single point with independent-particle optics (24 atoms, 120 k-points, 60-point k-mesh for the optics, 185 bands, k·p interpolation between the k-points, spin-polarised): 41 s on 16 vCPUs (AMD EPYC).", "r²SCAN single point with independent-particle optics (24 atoms, 120 k-points, 1 k-point for the optics, 38 empty bands, spin-polarised): 23 s on 16 vCPUs (AMD EPYC).", "Together these used 26 vCPU-minutes."]}}